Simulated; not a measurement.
{"formula": "Ni4GeVO8", "space_group": "I-4m2", "property": "Bader charges", "method": {"name": "r²SCAN+U (U = 2.4 eV on Ni and 1 eV on V), with Bader's analysis of the density", "program": "our DFT code", "known_error": "In our tests on over 100 crystals, our DFT code's and VASP's mean charges of an element differed by 0.01 e in the median, and by about 0.3 e at most, in perchlorates, where our DFT code's match a calculation with all the electrons."}, "notes": ["Sites are numbered by element in the order of the structure's list, and are given only where an element's atoms differ by 0.05 e or more.", "A Bader charge is not an oxidation state: in a salt it's usually smaller, and in an alloy it also counts how the atoms share the space.", "Our own script averages the atoms' charges, and gives any maximum of the density on a bond between two like atoms of a non-metal or metalloid to those atoms.", "The remaining notes are on the crystal's structure and ground state.", "In our tests on oxides, the gap in r²SCAN with a U missed measured ones by 0.5 eV on average, and was about as often too wide as too narrow.", "r²SCAN+U can choose the wrong magnetic order, or give one to a crystal that really has none.", "With a U, an order of the d orbitals can distort a crystal far more than it really does."], "caution": "The crystal's structure or ground state is in some doubt; see the notes after the results.", "values": {"mean_charges_e": {"Ni": 1.35, "Ge": 2.42, "V": 2.13, "O": -1.24}, "charges_of_unlike_sites_e": {"O1": -1.29, "O2": -1.2}, "mean_basin_volumes_Å3": {"Ni": 8.3, "Ge": 8.0, "V": 8.2, "O": 11.4}}, "structure": {"cell": {"a": 5.819, "c": 8.326}, "sites": [["Ni", "8i", 0.249, 0, 0.3756], ["Ge", "2a", 0, 0, 0], ["V", "2c", 0, 0.5, 0.25], ["O", "8i", 0.2482, 0, 0.1257], ["O", "8i", 0.2491, 0, 0.6223]], "relaxed_in": "r²SCAN+U (U = 2.4 eV on Ni and 1 eV on V)", "starting_structure": "a guess, made by putting other elements into another crystal's structure, and relaxing or resizing it with learned potentials"}, "ground_state": {"method": "r²SCAN+U", "program": "our DFT code", "energy_above_hull_meV_per_atom": 8, "magnetic_order": "antiferromagnetic", "kind_of_order_is_decided_in_this_method": false}, "notes_on_the_results": {"notes": ["The remaining notes are on the crystal's structure and ground state.", "The crystal's structure is within 0.1 Å of space group F-43m.", "The crystal's relaxation began in space group F-43m with 14 atoms in the primitive cell, and didn't keep that symmetry.", "The magnetic order is undecided, since the states that were compared may fill their orbitals differently."]}, "run_times": {"this_property": ["Our DFT code, r²SCAN+U single point with Bader charges (28 atoms, 216 k-points, spin-polarised): 99 s on 16 vCPUs (AMD EPYC)."]}}